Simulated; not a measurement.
{"material": "amorphous SiO₂/largely crystalline HfO₂ with an oxide layer of 75% Ge and 25% Sr", "family": "dipole layers between amorphous silica and largely crystalline hafnia", "design": {"dopant": "Ge", "codopant": "Sr", "share": 25}, "added_cations_1e14_per_cm2": {"Ge": 5.44, "Sr": 1.81}, "method": "Learned potentials made this structure. NEP89 quenched the two films, and PET-MAD relaxed them, and then, with every mass set to 25 u, melted the middle of the stack at 5000 K, held it at 3200 K for 4.5 ps, cooled it to 1400 K in 9 ps and then to 100 K, and relaxed it. r²SCAN at 500 eV (PAW, Γ point, dipole correction) then relaxed it for up to 12 steps, towards 0.12 eV/Å. Atoms tagged 0 stayed where the potentials put them, and those tagged 2 moved as one body. The undoped stacks' and crystalline oxides' values were calculated beforehand in the DFT code, with the same PAW files. A threshold shift is the vacuum step of a blank, which is the same stack with a layer of HfO₂, less this stack's.", "check_against_measurements": "This method missed its check: for six elements, differences between mean shifts were 0.32 V off, where 0.25 was allowed and predicting no change gives 0.44. That supports a large change's direction, and not its size. The other quantities are unchecked. No measured shift was compared for Ge. Measured with Sr alone, in other stacks: the most negative of five caps of unknown dose (Kirsch et al., Applied Physics Letters, 2008), whose shifts were 0.25 to 0.6 V in size (Sivasubramani et al., VLSI Symposium 2007).", "limits": "There is no silicon channel, gate metal or fixed charge, and the layer was put at the interface by hand. The potentials have no explicit long-range electrostatics. PET-MAD's energies favour large dipoles more than r²SCAN's do, so it probably exaggerates differences between layers. The slab's free faces can set its gap. The melt's height is fixed by an assumed volume for each oxide, which the added thickness mostly repeats.", "note": "This is one small glass. Its step scatters from glass to glass by 0.6 to 1.2 V, depending on the layer, so only the mean of many is a prediction. A state's shares are as the DFT code divides it among the atoms, and another division would give other shares.", "zero_of_the_shifts": "The blank only adds HfO₂ to HfO₂, which should shift nothing, yet its vacuum step lies 0.26 ± 0.05 V from that of the stack with no layer, for an unknown cause. So the zero of these shifts is unsure by about that much, and those from the blank were mostly more negative than the measured ones.", "threshold_shift_of_all_cells_V": {"mean": -0.5, "standard_error": 0.07, "cells": 128, "mean_from_the_stack_with_no_layer": -0.235}, "r2SCAN": {"vacuum_step_hafnia_less_silica_eV": -1.758, "slab_gap_eV": 3.977, "highest_filled_state_shares": {"Si": 0.01, "O": 0.95, "Hf": 0.0, "Ge": 0.03, "Sr": 0.01}, "lowest_empty_state_shares": {"Si": 0.02, "O": 0.52, "Hf": 0.3, "Ge": 0.16, "Sr": 0.01}, "threshold_shift_V": 0.064, "largest_force_left_eV_per_angstrom": 0.068, "dopants": {"Ge": {"effective_coordination_number": 4.07, "oxygen_bond_angstrom": 1.761, "share_of_its_oxygens_on_Si": 0.38, "share_of_its_oxygens_on_Hf": 0.48}, "Sr": {"effective_coordination_number": 5.5, "oxygen_bond_angstrom": 2.5, "share_of_its_oxygens_on_Si": 0.6, "share_of_its_oxygens_on_Hf": 0.4}}, "Si_O_Si_bridges": 41, "oxygens_on_one_Si": 14, "O_O_bonds": 0}, "structure_from_the_learned_potentials": {"cell_angstrom": [10.5, 10.5, 29.0], "elements": "Si O O O O O Si O O O O O Si Si O Si O O O Si O O O Si O Si Si Si O O Si Si O Si Si Si O O O Si Si O Si O O Si O O O O O Si O Si O O O O Si O Si O Si O O O O O O O O O O O O O O O Hf Hf O O O O O Hf Hf Hf Hf O O O O O O O Hf O Hf Hf O Hf O Hf Hf O O O O O Hf O O O O O O Hf O O O Hf O O Hf Hf O Hf O O Hf O Hf Hf O Hf O O O O O O Hf Hf O Ge O O O O O Ge O Ge Ge Sr O O O Sr O Ge Ge O O O", "tags": "1101111100111111100001001000011101100010000010000010101010100010111001111112221212212121112122112122222122211121121221121211111222122122111222111111111111111111111111", "positions_angstrom": [[0.461, 1.241, 11.529], [7.442, 3.962, 11.36], [5.498, 1.942, 7.72], [4.119, 3.764, 11.926], [1.782, 0.321, 11.054], [3.729, 7.775, 9.978], [2.624, 6.754, 9.378], [1.607, 9.168, 16.653], [8.62, 5.064, 6.62], [3.021, 6.167, 7.926], [3.742, 1.273, 12.52], [9.84, 0.201, 12.142], [4.996, 8.648, 10.471], [4.619, 2.59, 12.912], [10.168, 4.595, 15.489], [8.681, 3.949, 15.318], [4.218, 2.922, 14.494], [2.45, 4.68, 5.717], [6.457, 4.384, 7.949], [3.416, 8.642, 6.181], [3.221, 0.674, 7.36], [7.991, 5.725, 9.303], [1.993, 8.897, 6.977], [6.089, 3.212, 6.897], [5.851, 3.799, 16.942], [8.752, 9.887, 7.242], [2.376, 6.126, 6.411], [6.188, 8.374, 7.732], [5.011, 3.895, 5.894], [3.672, 1.82, 9.835], [4.115, 5.285, 11.354], [3.329, 0.747, 11.005], [9.232, 0.253, 5.942], [7.149, 5.408, 10.661], [0.074, 8.862, 16.203], [0.744, 7.982, 7.503], [3.233, 3.182, 7.712], [9.786, 8.64, 7.414], [1.191, 7.51, 9.05], [7.53, 5.58, 7.736], [8.826, 3.444, 6.521], [0.48, 1.343, 7.56], [0.002, 1.269, 6.0], [3.533, 9.895, 5.15], [2.787, 5.506, 10.42], [3.462, 3.5, 6.113], [7.404, 2.807, 6.05], [4.726, 8.61, 7.114], [8.807, 0.345, 8.561], [3.287, 2.171, 5.206], [7.733, 6.437, 11.749], [3.953, 1.818, 8.261], [8.547, 3.503, 13.746], [2.821, 0.724, 5.753], [1.607, 5.563, 16.833], [9.991, 2.781, 5.593], [4.354, 10.097, 10.629], [9.069, 2.975, 8.063], [7.179, 3.521, 12.891], [6.768, 6.92, 7.314], [9.789, 1.638, 8.62], [0.836, 6.633, 6.573], [0.087, 5.866, 16.427], [7.237, 9.408, 7.068], [0.932, 2.25, 12.629], [10.325, 1.824, 10.128], [10.367, 7.317, 15.748], [3.229, 7.18, 5.5], [1.272, 0.677, 5.239], [6.198, 2.202, 12.775], [8.538, 8.517, 13.086], [6.136, 8.572, 9.324], [3.178, 3.796, 18.424], [8.731, 5.543, 20.272], [8.904, 2.016, 20.31], [10.04, 5.506, 23.8], [1.983, 5.512, 23.84], [7.551, 3.764, 22.032], [2.269, 1.884, 18.258], [0.835, 0.256, 23.42], [6.164, 9.19, 19.124], [10.077, 3.755, 21.843], [1.984, 9.005, 23.84], [1.29, 0.087, 19.201], [4.784, 5.518, 23.781], [9.872, 0.401, 19.639], [3.415, 9.01, 22.305], [9.776, 3.81, 19.705], [2.272, 5.722, 18.691], [3.765, 9.024, 20.169], [4.786, 2.017, 23.783], [1.181, 7.591, 19.076], [10.077, 7.258, 21.844], [4.826, 7.262, 21.823], [3.425, 7.918, 14.844], [5.938, 2.077, 19.263], [8.668, 5.513, 22.328], [0.772, 5.195, 19.828], [8.667, 2.013, 22.327], [0.835, 7.258, 23.422], [7.553, 7.265, 22.032], [6.076, 0.266, 23.415], [4.784, 9.015, 23.779], [2.427, 9.066, 18.505], [0.836, 3.757, 23.422], [2.297, 0.258, 22.022], [4.824, 3.761, 21.827], [9.674, 5.833, 17.801], [7.074, 9.04, 16.435], [10.413, 9.796, 14.85], [6.077, 3.764, 23.415], [7.761, 5.157, 15.891], [3.698, 0.216, 18.123], [7.224, 5.515, 23.844], [3.58, 1.941, 20.187], [2.299, 3.761, 22.025], [10.04, 9.014, 23.799], [5.318, 7.698, 15.657], [6.204, 4.471, 13.812], [1.986, 2.007, 23.839], [0.388, 2.408, 18.762], [6.077, 7.265, 23.412], [3.713, 5.624, 20.188], [7.997, 7.458, 18.659], [5.138, 7.232, 19.436], [7.474, 5.593, 17.839], [8.115, 0.412, 18.378], [3.416, 2.01, 22.308], [7.227, 2.017, 23.85], [7.549, 0.267, 22.033], [4.775, 3.752, 19.69], [7.224, 9.016, 23.845], [3.415, 5.512, 22.307], [4.934, 0.302, 19.703], [2.296, 7.26, 22.02], [8.667, 9.016, 22.326], [9.156, 9.066, 20.177], [8.125, 3.775, 18.5], [2.118, 1.766, 16.379], [4.824, 0.263, 21.826], [10.044, 2.007, 23.796], [10.075, 0.254, 21.84], [9.829, 7.122, 19.67], [7.26, 2.172, 17.613], [5.761, 8.442, 11.874], [3.167, 6.365, 14.088], [1.716, 5.58, 13.924], [4.359, 5.664, 15.383], [5.516, 5.548, 10.528], [6.053, 5.348, 19.419], [6.486, 7.166, 14.263], [5.293, 4.166, 15.316], [7.891, 0.45, 14.303], [7.776, 9.141, 18.091], [6.625, 10.446, 15.374], [1.539, 3.347, 14.546], [5.203, 9.642, 14.82], [8.55, 2.586, 16.151], [9.637, 9.172, 17.51], [2.889, 10.464, 14.914], [4.105, 6.326, 12.591], [9.192, 10.024, 13.58], [7.068, 7.678, 12.726], [5.892, 6.879, 17.428], [6.046, 1.2, 16.378], [3.583, 7.349, 18.177]]}, "structure_after_r2SCAN": {"cell_angstrom": [10.5, 10.5, 29.0], "elements": "Si O O O O O Si O O O O O Si Si O Si O O O Si O O O Si O Si Si Si O O Si Si O Si Si Si O O O Si Si O Si O O Si O O O O O Si O Si O O O O Si O Si O Si O O O O O O O O O O O O O O O Hf Hf O O O O O Hf Hf Hf Hf O O O O O O O Hf O Hf Hf O Hf O Hf Hf O O O O O Hf O O O O O O Hf O O O Hf O O Hf Hf O Hf O O Hf O Hf Hf O Hf O O O O O O Hf Hf O Ge O O O O O Ge O Ge Ge Sr O O O Sr O Ge Ge O O O", "tags": "1101111100111111100001001000011101100010000010000010101010100010111001111112221212212121112122112122222122211121121221121211111222122122111222111111111111111111111111", "positions_angstrom": [[0.395, 1.053, 11.452], [7.252, 3.861, 11.225], [5.498, 1.942, 7.72], [4.006, 3.769, 11.783], [1.755, 0.212, 10.954], [3.701, 7.8, 9.951], [2.589, 6.782, 9.355], [1.43, 9.38, 16.346], [8.62, 5.064, 6.62], [3.021, 6.167, 7.926], [3.612, 1.312, 12.446], [9.693, 0.009, 11.832], [4.979, 8.652, 10.446], [4.453, 2.651, 12.842], [10.005, 4.862, 15.152], [8.574, 4.085, 15.134], [3.999, 3.105, 14.365], [2.45, 4.68, 5.717], [6.457, 4.384, 7.949], [3.416, 8.642, 6.181], [3.221, 0.674, 7.36], [7.963, 5.736, 9.313], [1.993, 8.897, 6.977], [6.089, 3.212, 6.897], [5.616, 4.006, 16.849], [8.752, 9.887, 7.242], [2.376, 6.126, 6.411], [6.188, 8.374, 7.732], [5.011, 3.895, 5.894], [3.626, 1.819, 9.818], [4.051, 5.296, 11.247], [3.283, 0.716, 10.942], [9.232, 0.253, 5.942], [7.035, 5.35, 10.596], [-0.112, 9.082, 15.951], [0.744, 7.982, 7.503], [3.233, 3.182, 7.712], [9.786, 8.64, 7.414], [1.162, 7.529, 9.046], [7.53, 5.58, 7.736], [8.826, 3.444, 6.521], [0.48, 1.343, 7.56], [0.002, 1.269, 6.0], [3.533, 9.895, 5.15], [2.685, 5.538, 10.391], [3.462, 3.5, 6.113], [7.404, 2.807, 6.05], [4.726, 8.61, 7.114], [8.807, 0.345, 8.561], [3.287, 2.171, 5.206], [7.531, 6.251, 11.834], [3.953, 1.818, 8.261], [8.4, 3.542, 13.596], [2.821, 0.724, 5.753], [1.457, 5.829, 16.485], [9.991, 2.781, 5.593], [4.366, 10.114, 10.61], [9.069, 2.975, 8.063], [7.005, 3.541, 12.795], [6.768, 6.92, 7.314], [9.789, 1.638, 8.62], [0.836, 6.633, 6.573], [-0.077, 6.098, 16.121], [7.237, 9.408, 7.068], [0.838, 1.827, 12.751], [10.357, 1.843, 10.119], [10.153, 7.551, 15.478], [3.229, 7.18, 5.5], [1.272, 0.677, 5.239], [6.02, 2.228, 12.771], [8.514, 8.347, 12.985], [6.134, 8.569, 9.32], [3.016, 4.07, 18.091], [8.611, 5.832, 19.933], [8.784, 2.293, 19.982], [9.912, 5.797, 23.467], [1.855, 5.803, 23.506], [7.423, 4.055, 21.698], [2.128, 2.14, 17.934], [0.707, 0.547, 23.087], [6.03, 9.439, 18.875], [9.949, 4.046, 21.51], [1.856, 9.296, 23.506], [1.165, 0.36, 18.883], [4.656, 5.809, 23.448], [9.751, 0.682, 19.322], [3.287, 9.301, 21.972], [9.664, 4.088, 19.376], [2.136, 6.01, 18.339], [3.608, 9.282, 19.847], [4.658, 2.308, 23.45], [1.073, 7.87, 18.746], [9.949, 7.549, 21.51], [4.698, 7.553, 21.489], [3.185, 8.045, 14.525], [5.815, 2.302, 18.984], [8.54, 5.804, 21.994], [0.656, 5.49, 19.498], [8.539, 2.304, 21.994], [0.707, 7.549, 23.088], [7.425, 7.556, 21.698], [5.948, 0.557, 23.082], [4.657, 9.306, 23.446], [2.305, 9.354, 18.162], [0.708, 4.048, 23.089], [2.169, 0.549, 21.688], [4.697, 4.052, 21.493], [9.542, 6.028, 17.509], [6.857, 9.325, 16.21], [10.182, 10.005, 14.612], [5.949, 4.056, 23.081], [7.584, 5.225, 15.714], [3.585, 0.486, 17.813], [7.097, 5.806, 23.511], [3.45, 2.228, 19.855], [2.171, 4.052, 21.691], [9.912, 9.305, 23.466], [4.989, 7.937, 15.538], [6.062, 4.547, 13.694], [1.858, 2.298, 23.506], [0.26, 2.677, 18.454], [5.949, 7.556, 23.078], [3.566, 5.927, 19.829], [7.897, 7.722, 18.355], [4.983, 7.492, 19.153], [7.344, 5.841, 17.631], [7.952, 0.661, 18.11], [3.288, 2.301, 21.974], [7.099, 2.308, 23.516], [7.421, 0.558, 21.7], [4.657, 4.011, 19.296], [7.096, 9.308, 23.512], [3.287, 5.804, 21.974], [4.794, 0.568, 19.397], [2.168, 7.552, 21.687], [8.539, 9.307, 21.992], [9.026, 9.349, 19.871], [7.954, 4.016, 18.263], [1.911, 1.932, 16.08], [4.696, 0.554, 21.493], [9.916, 2.298, 23.462], [9.947, 0.545, 21.507], [9.726, 7.412, 19.354], [7.159, 2.405, 17.353], [5.736, 8.446, 11.844], [3.026, 6.45, 13.858], [1.604, 5.662, 13.532], [4.152, 5.814, 15.236], [5.42, 5.535, 10.371], [5.933, 5.624, 19.215], [6.289, 7.357, 14.28], [5.102, 4.325, 15.181], [7.586, 0.357, 13.839], [7.622, 9.398, 17.822], [6.375, 10.645, 15.072], [1.317, 3.487, 14.291], [4.846, 9.888, 14.766], [8.625, 2.755, 16.025], [9.486, 9.431, 17.26], [2.42, 10.608, 14.434], [4.13, 6.324, 12.484], [8.989, 9.965, 13.308], [6.968, 7.603, 12.721], [5.764, 7.097, 17.219], [6.062, 1.606, 15.901], [3.474, 7.665, 17.769]]}, "run_times": ["melt and quench of 2 cells with the learned potential PET-MAD, 64 runs (166 atoms): 2,012 to 7,295 s each on 4 vCPUs (AMD EPYC, Intel Xeon).", "r²SCAN relaxation, 128 runs (166 atoms): 103 to 1,021 s each on 16 vCPUs (AMD EPYC, Intel Xeon).", "HSE06 single point, 4 runs (166 atoms): 735 to 802 s each on 16 vCPUs (AMD EPYC, Intel Xeon)."]}